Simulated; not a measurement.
{"formula": "In4GeS4", "space_group": "Pa-3", "property": "pair of antisites", "of": {"defect": "Ge and In on each other's sites", "charge": 0}, "method": {"name": "r²SCAN supercell, relaxed in a fixed cell", "program": "dft", "known_error": "It wasn't checked against measurement; in our tests larger cells changed it by up to 0.52 eV, and may change it by more where the two atoms aren't neighbours or leave their sites."}, "notes": ["Two nearby atoms of unlike elements, from among Ge and In, were exchanged in a supercell of 72 atoms that repeats every 12.3 Å, and all atoms were relaxed in the fixed cell.", "Only the neutral defect was calculated, though in a crystal with a gap a charged one may cost less.", "An element's sites are numbered in the order in which the structure lists them.", "The remaining notes are on the crystal's structure and ground state.", "The gap in r²SCAN is typically 20 to 30% too narrow, by our tests."], "structure": {"cell": {"a": 12.304}, "sites": [["In", "8c", 0.2237, 0.2237, 0.2237], ["In", "24d", 0.0355, 0.5603, 0.7256], ["Ge", "8c", 0.1009, 0.1009, 0.1009], ["S", "8c", 0.4234, 0.4234, 0.4234], ["S", "24d", 0.0771, 0.7464, 0.1691]], "relaxed_in": "r²SCAN", "starting_structure": "a measured one from the Crystallography Open Database"}, "values": {"energy_to_exchange_two_nearby_atoms_eV": 0.89}, "ground_state": {"method": "r²SCAN", "program": "dft", "energy_above_hull_meV_per_atom": 0, "magnetic_order": "none"}, "notes_on_the_results": {"notes": ["The cheapest pair is Ge–In2 (2.63 Å), whose exchange takes 0.89 eV.", "The mean distance to the atoms that were nearest to each site goes from 2.63 to 2.74 Å with In on Ge's site (3 In and 1 Ge) and from 2.55 to 2.41 Å with Ge on In2's site (1 In and 3 S, which end at 2.29 to 2.72 Å).", "The crystal's gap in r²SCAN is 1.62 eV, and the swap leaves no level deep in it, and no free electrons or holes. Its filled levels lie up to about 0.2 eV above the valence band.", "A learned potential (PET-OMat) gave DFT its first guesses, and found no other low minimum by pushing the atoms around this pair, leaving aside any in which it goes back. Also relaxed: Ge–In1 (2.62 Å), 0.24 eV higher."]}, "run_times": {"this_property": ["The learned potential PET-OMat, relaxations of a supercell with an antisite pair (72 atoms, 2 defect positions): 39 s on 16 vCPUs (AMD EPYC).", "r²SCAN relaxation in a fixed cell, 3 runs (72 atoms, 4 k-points): from 28 s (7 steps) to 38 s (5 steps) on 16 vCPUs (AMD EPYC), summing to 1.7 min.", "r²SCAN single point, 5 runs (72 atoms): from 22 s (4 k-points, spin-polarised) to 1.9 min (3×3×3 k-mesh) on 16 vCPUs (AMD EPYC), summing to 4.3 min.", "r²SCAN single point (72 atoms, 4 k-points): 27 s on 4 vCPUs (AMD EPYC).", "Together these used 1.8 vCPU-hours.", "Its runs, timed or not, include those on the perfect crystal."]}}